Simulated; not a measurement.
{"material": "amorphous Al₀.₆Be₀.₄O₁.₃ on 4H-SiC", "family": "amorphous insulators on GaN and silicon carbide", "design": {"channel": "4H-SiC", "host": "Al", "guest": "Be", "share": 0.4, "nitrogen": 0}, "what": "one periodic stack of amorphous Al₀.₆Be₀.₄O₁.₃ and 4H-SiC(0001), with two interfaces", "formula": "Al32Be21C120H24O81Si120", "method": "Quenched from the melt with the learned potential PET-MAD, and partly relaxed in r²SCAN with the channel's inner planes held. The barriers use this stack's line-up, HSE06 edges for the channel, and dielectric-dependent PBE0 edges for the vibrating glass. The channel is two mirrored halves, whose backs are capped with hydrogen and face each other across a gap.", "check_against_measurements": {"summary": "Barriers for holes were compared with 18 photoemission values from three groups, mostly of simple oxides on GaN. A change of insulator within one group's values was 0.63 eV off, against 1.03 eV for predicting no change, but among the metal oxides alone it was hardly better than predicting no change. Barriers for electrons failed the same check (1.6 eV off, no better than no change), and oxynitrides, the interface's own dipole and the other properties are unchecked.", "properties": {"barrier for holes": {"bar": "missed, with an error in a change of 0.63 eV, where 0.5 was allowed and predicting no change gives 1.03", "least_change_taken_as_resolved": "0.65 eV"}}, "failed": {"barrier for electrons": "an error in a change of 1.63 eV, against a bar of 0.50 and 1.60 for predicting no change"}}, "known_limit": "Against 12 measured cases on GaN and SiC, ten of this method's conduction edges were within about 0.8 eV, as often high as low. MgO's was about 3 eV too low, and that of an oxide of Al and Ti 1.5 eV too high. So a change in the barrier for electrons between insulators was no better than predicting none.", "caveats": ["By our own rule, a cell is partly crystallised if its cations' strongest Bragg peak is over half a perfect crystal's. Glassy ones have 0.15 to 0.4 of it, and some lie between.", "The hybrid's gaps of these glasses can miss those of real films by about 2 eV either way. Silica's is 9.9 eV against a measured 8.9 (Afanas'ev and Stesmans, 2000), and MgO's barriers on GaN are 2.3 eV for holes and 0.1 for electrons, against a measured 1.2 and 2.8 (Supardan and colleagues, 2019)."], "against_photoemission": "This very pair wasn't compared. In the check's Al₂O₃ on 4H-SiC, the insulator's conduction edge over the channel's valence edge is 0.82 eV below one group's measured value, and the barrier for holes is 0.71 eV above one group's measured value. This design may miss by another amount.", "quench_ps": 13.8, "partly_crystallised": false, "strongest_bragg_peak_of_the_cations": 0.211, "barriers_ev": {"electrons": 1.598, "holes": 2.911}, "r2scan_gap_at_one_k_point_ev": 2.815, "largest_force_left_ev_angstrom": 0.07, "structure_from_learned_potential": {"lattice_angstrom": [[9.228, 5.328, 0.0], [-9.228, 5.328, 0.0], [0.0, 0.0, 44.399]], "sites_fractional": [["Si", 0.0052, 0.5086, 0.6141], ["Si", 0.1716, 0.8395, 0.6154], ["Si", 0.0002, 0.0015, 0.6183], ["Si", 0.1671, 0.3332, 0.6194], ["Si", 0.3402, 0.6717, 0.6178], ["Si", 0.3357, 0.175, 0.6162], ["Si", 0.5093, 0.5069, 0.6173], ["Si", 0.6722, 0.8349, 0.6173], ["Si", 0.5025, 0.0067, 0.6173], ["Si", 0.6795, 0.3435, 0.6191], ["Si", 0.8369, 0.6704, 0.6164], ["Si", 0.8397, 0.1669, 0.6174], ["C", 0.1746, 0.6737, 0.6023], ["C", 0.3368, 0.0066, 0.6026], ["C", 0.1668, 0.1695, 0.6033], ["C", 0.3364, 0.5007, 0.6049], ["C", 0.5059, 0.8395, 0.604], ["C", 0.5082, 0.3384, 0.6043], ["C", 0.6708, 0.6713, 0.602], ["C", 0.8354, 0.0008, 0.6026], ["C", 0.6729, 0.1725, 0.605], ["C", 0.8369, 0.5045, 0.6015], ["C", 0.0038, 0.8371, 0.6032], ["C", 0.0039, 0.3373, 0.6037], ["Si", 0.1682, 0.6681, 0.56], ["Si", 0.3336, 0.001, 0.5601], ["Si", 0.1662, 0.1671, 0.5607], ["Si", 0.3335, 0.4996, 0.5613], ["Si", 0.5012, 0.8345, 0.5609], ["Si", 0.5019, 0.3344, 0.561], ["Si", 0.6672, 0.6675, 0.5601], ["Si", 0.8334, 0.9997, 0.5604], ["Si", 0.6679, 0.168, 0.5612], ["Si", 0.833, 0.5003, 0.5599], ["Si", 0.0004, 0.8341, 0.5605], ["Si", 0.0008, 0.3335, 0.5607], ["C", 0.1667, 0.5, 0.5465], ["C", 0.3333, 0.8333, 0.5465], ["C", 0.1667, 1.0, 0.5465], ["C", 0.3333, 0.3333, 0.5465], ["C", 0.5, 0.6667, 0.5465], ["C", 0.5, 0.1667, 0.5465], ["C", 0.6667, 0.5, 0.5465], ["C", 0.8333, 0.8333, 0.5465], ["C", 0.6667, 1.0, 0.5465], ["C", 0.8333, 0.3333, 0.5465], ["C", 0.0, 0.6667, 0.5465], ["C", 0.0, 0.1667, 0.5465], ["Si", 0.1667, 0.5, 0.5038], ["Si", 0.3333, 0.8333, 0.5038], ["Si", 0.1667, 1.0, 0.5038], ["Si", 0.3333, 0.3333, 0.5038], ["Si", 0.5, 0.6667, 0.5038], ["Si", 0.5, 0.1667, 0.5038], ["Si", 0.6667, 0.5, 0.5038], ["Si", 0.8333, 0.8333, 0.5038], ["Si", 0.6667, 1.0, 0.5038], ["Si", 0.8333, 0.3333, 0.5038], ["Si", 0.0, 0.6667, 0.5038], ["Si", 0.0, 0.1667, 0.5038], ["C", 0.1667, 0.6667, 0.4896], ["C", 0.3333, 0.0, 0.4896], ["C", 0.1667, 0.1667, 0.4896], ["C", 0.3333, 0.5, 0.4896], ["C", 0.5, 0.8333, 0.4896], ["C", 0.5, 0.3333, 0.4896], ["C", 0.6667, 0.6667, 0.4896], ["C", 0.8333, 0.0, 0.4896], ["C", 0.6667, 0.1667, 0.4896], ["C", 0.8333, 0.5, 0.4896], ["C", 0.0, 0.8333, 0.4896], ["C", 0.0, 0.3333, 0.4896], ["Si", 0.1667, 0.6667, 0.4471], ["Si", 0.3333, 0.0, 0.4471], ["Si", 0.1667, 0.1667, 0.4471], ["Si", 0.3333, 0.5, 0.4471], ["Si", 0.5, 0.8333, 0.4471], ["Si", 0.5, 0.3333, 0.4471], ["Si", 0.6667, 0.6667, 0.4471], ["Si", 0.8333, 0.0, 0.4471], ["Si", 0.6667, 0.1667, 0.4471], ["Si", 0.8333, 0.5, 0.4471], ["Si", 0.0, 0.8333, 0.4471], ["Si", 0.0, 0.3333, 0.4471], ["C", 1.0, 0.5, 0.433], ["C", 0.1667, 0.8333, 0.433], ["C", 0.0, 0.0, 0.433], ["C", 0.1667, 0.3333, 0.433], ["C", 0.3333, 0.6667, 0.433], ["C", 0.3333, 0.1667, 0.433], ["C", 0.5, 0.5, 0.433], ["C", 0.6667, 0.8333, 0.433], ["C", 0.5, 1.0, 0.433], ["C", 0.6667, 0.3333, 0.433], ["C", 0.8333, 0.6667, 0.433], ["C", 0.8333, 0.1667, 0.433], ["Si", 1.0, 0.5, 0.3904], ["Si", 0.1667, 0.8333, 0.3904], ["Si", 0.0, 0.0, 0.3904], ["Si", 0.1667, 0.3333, 0.3904], ["Si", 0.3333, 0.6667, 0.3904], ["Si", 0.3333, 0.1667, 0.3904], ["Si", 0.5, 0.5, 0.3904], ["Si", 0.6667, 0.8333, 0.3904], ["Si", 0.5, 1.0, 0.3904], ["Si", 0.6667, 0.3333, 0.3904], ["Si", 0.8333, 0.6667, 0.3904], ["Si", 0.8333, 0.1667, 0.3904], ["C", 0.1667, 0.6667, 0.3762], ["C", 0.3333, 0.0, 0.3762], ["C", 0.1667, 0.1667, 0.3762], ["C", 0.3333, 0.5, 0.3762], ["C", 0.5, 0.8333, 0.3762], ["C", 0.5, 0.3333, 0.3762], ["C", 0.6667, 0.6667, 0.3762], ["C", 0.8333, 0.0, 0.3762], ["C", 0.6667, 0.1667, 0.3762], ["C", 0.8333, 0.5, 0.3762], ["C", 0.0, 0.8333, 0.3762], ["C", 0.0, 0.3333, 0.3762], ["H", 0.1667, 0.6667, 0.3521], ["H", 0.3333, 0.0, 0.3521], ["H", 0.1667, 0.1667, 0.3521], ["H", 0.3333, 0.5, 0.3521], ["H", 0.5, 0.8333, 0.3521], ["H", 0.5, 0.3333, 0.3521], ["H", 0.6667, 0.6667, 0.3521], ["H", 0.8333, 0.0, 0.3521], ["H", 0.6667, 0.1667, 0.3521], ["H", 0.8333, 0.5, 0.3521], ["H", 0.0, 0.8333, 0.3521], ["H", 0.0, 0.3333, 0.3521], ["Si", 0.9981, 0.5012, 0.0018], ["Si", 0.1683, 0.841, 0.999], ["Si", 0.993, 0.0006, 0.9982], ["Si", 0.1652, 0.333, 0.0001], ["Si", 0.3355, 0.6709, 0.001], ["Si", 0.3397, 0.1681, 0.0003], ["Si", 0.4985, 0.4944, 0.9975], ["Si", 0.6659, 0.8362, 0.0001], ["Si", 0.4957, 0.9993, 0.9999], ["Si", 0.666, 0.3373, 0.0013], ["Si", 0.8381, 0.6716, 0.9978], ["Si", 0.8292, 0.1678, 0.0016], ["C", 0.1663, 0.669, 0.0134], ["C", 0.3337, 0.0012, 0.0153], ["C", 0.1668, 0.1666, 0.012], ["C", 0.3333, 0.5009, 0.013], ["C", 0.5, 0.8351, 0.0143], ["C", 0.5004, 0.3349, 0.0154], ["C", 0.6663, 0.6669, 0.0116], ["C", 0.8303, 0.0007, 0.0151], ["C", 0.6622, 0.1676, 0.0142], ["C", 0.8341, 0.5035, 0.0142], ["C", 0.9999, 0.8374, 0.0132], ["C", 1.0, 0.335, 0.0145], ["Si", 0.1666, 0.6673, 0.0566], ["Si", 0.3335, 0.0004, 0.057], ["Si", 0.1666, 0.1664, 0.056], ["Si", 0.3336, 0.4999, 0.0563], ["Si", 0.5001, 0.8337, 0.057], ["Si", 0.5, 0.3336, 0.0571], ["Si", 0.6668, 0.6665, 0.0556], ["Si", 0.8328, 0.9995, 0.057], ["Si", 0.6651, 0.1664, 0.0568], ["Si", 0.8335, 0.501, 0.0569], ["Si", 0.9998, 0.8343, 0.056], ["Si", 0.0003, 0.3336, 0.0571], ["C", 0.1667, 0.5, 0.0708], ["C", 0.3333, 0.8333, 0.0708], ["C", 0.1667, 1.0, 0.0708], ["C", 0.3333, 0.3333, 0.0708], ["C", 0.5, 0.6667, 0.0708], ["C", 0.5, 0.1667, 0.0708], ["C", 0.6667, 0.5, 0.0708], ["C", 0.8333, 0.8333, 0.0708], ["C", 0.6667, 1.0, 0.0708], ["C", 0.8333, 0.3333, 0.0708], ["C", 0.0, 0.6667, 0.0708], ["C", 0.0, 0.1667, 0.0708], ["Si", 0.1667, 0.5, 0.1134], ["Si", 0.3333, 0.8333, 0.1134], ["Si", 0.1667, 1.0, 0.1134], ["Si", 0.3333, 0.3333, 0.1134], ["Si", 0.5, 0.6667, 0.1134], ["Si", 0.5, 0.1667, 0.1134], ["Si", 0.6667, 0.5, 0.1134], ["Si", 0.8333, 0.8333, 0.1134], ["Si", 0.6667, 1.0, 0.1134], ["Si", 0.8333, 0.3333, 0.1134], ["Si", 0.0, 0.6667, 0.1134], ["Si", 0.0, 0.1667, 0.1134], ["C", 0.1667, 0.6667, 0.1276], ["C", 0.3333, 0.0, 0.1276], ["C", 0.1667, 0.1667, 0.1276], ["C", 0.3333, 0.5, 0.1276], ["C", 0.5, 0.8333, 0.1276], ["C", 0.5, 0.3333, 0.1276], ["C", 0.6667, 0.6667, 0.1276], ["C", 0.8333, 0.0, 0.1276], ["C", 0.6667, 0.1667, 0.1276], ["C", 0.8333, 0.5, 0.1276], ["C", 0.0, 0.8333, 0.1276], ["C", 0.0, 0.3333, 0.1276], ["Si", 0.1667, 0.6667, 0.1701], ["Si", 0.3333, 0.0, 0.1701], ["Si", 0.1667, 0.1667, 0.1701], ["Si", 0.3333, 0.5, 0.1701], ["Si", 0.5, 0.8333, 0.1701], ["Si", 0.5, 0.3333, 0.1701], ["Si", 0.6667, 0.6667, 0.1701], ["Si", 0.8333, 0.0, 0.1701], ["Si", 0.6667, 0.1667, 0.1701], ["Si", 0.8333, 0.5, 0.1701], ["Si", 0.0, 0.8333, 0.1701], ["Si", 0.0, 0.3333, 0.1701], ["C", 1.0, 0.5, 0.1842], ["C", 0.1667, 0.8333, 0.1842], ["C", 0.0, 0.0, 0.1842], ["C", 0.1667, 0.3333, 0.1842], ["C", 0.3333, 0.6667, 0.1842], ["C", 0.3333, 0.1667, 0.1842], ["C", 0.5, 0.5, 0.1842], ["C", 0.6667, 0.8333, 0.1842], ["C", 0.5, 1.0, 0.1842], ["C", 0.6667, 0.3333, 0.1842], ["C", 0.8333, 0.6667, 0.1842], ["C", 0.8333, 0.1667, 0.1842], ["Si", 1.0, 0.5, 0.2268], ["Si", 0.1667, 0.8333, 0.2268], ["Si", 0.0, 0.0, 0.2268], ["Si", 0.1667, 0.3333, 0.2268], ["Si", 0.3333, 0.6667, 0.2268], ["Si", 0.3333, 0.1667, 0.2268], ["Si", 0.5, 0.5, 0.2268], ["Si", 0.6667, 0.8333, 0.2268], ["Si", 0.5, 1.0, 0.2268], ["Si", 0.6667, 0.3333, 0.2268], ["Si", 0.8333, 0.6667, 0.2268], ["Si", 0.8333, 0.1667, 0.2268], ["C", 0.1667, 0.6667, 0.241], ["C", 0.3333, 0.0, 0.241], ["C", 0.1667, 0.1667, 0.241], ["C", 0.3333, 0.5, 0.241], ["C", 0.5, 0.8333, 0.241], ["C", 0.5, 0.3333, 0.241], ["C", 0.6667, 0.6667, 0.241], ["C", 0.8333, 0.0, 0.241], ["C", 0.6667, 0.1667, 0.241], ["C", 0.8333, 0.5, 0.241], ["C", 0.0, 0.8333, 0.241], ["C", 0.0, 0.3333, 0.241], ["H", 0.1667, 0.6667, 0.2651], ["H", 0.3333, 0.0, 0.2651], ["H", 0.1667, 0.1667, 0.2651], ["H", 0.3333, 0.5, 0.2651], ["H", 0.5, 0.8333, 0.2651], ["H", 0.5, 0.3333, 0.2651], ["H", 0.6667, 0.6667, 0.2651], ["H", 0.8333, 0.0, 0.2651], ["H", 0.6667, 0.1667, 0.2651], ["H", 0.8333, 0.5, 0.2651], ["H", 0.0, 0.8333, 0.2651], ["H", 0.0, 0.3333, 0.2651], ["O", 0.0142, 0.8875, 0.8078], ["O", 0.7686, 0.9847, 0.8106], ["O", 0.0203, 0.245, 0.8295], ["O", 0.7045, 0.668, 0.8083], ["O", 0.7876, 0.1508, 0.8666], ["O", 0.6686, 0.5627, 0.7009], ["Be", 0.169, 0.8771, 0.9035], ["O", 0.0002, 0.4971, 0.9625], ["O", 0.5158, 0.303, 0.9136], ["O", 0.8305, 0.6601, 0.6527], ["Al", 0.8687, 0.0688, 0.8455], ["O", 0.942, 0.3568, 0.6933], ["O", 0.331, 0.0416, 0.8084], ["O", 0.4807, 0.0185, 0.6537], ["Al", 0.3784, 0.2574, 0.822], ["Be", 0.1043, 0.2421, 0.8006], ["Al", 0.6913, 0.9434, 0.7298], ["O", 0.7732, 0.2975, 0.9136], ["Al", 0.3515, 0.1707, 0.8968], ["O", 0.3513, 0.6803, 0.6536], ["O", 0.9849, 0.9981, 0.6547], ["O", 0.671, 0.3555, 0.9642], ["Al", 0.0987, 0.4312, 0.8386], ["O", 0.1792, 0.8472, 0.654], ["O", 0.759, 0.2465, 0.8064], ["Al", 0.1565, 0.024, 0.7829], ["O", 0.2037, 0.181, 0.8039], ["Al", 0.8234, 0.028, 0.9449], ["O", 0.9407, 0.1523, 0.9151], ["O", 0.3347, 0.6738, 0.9627], ["Be", 0.5059, 0.328, 0.9491], ["O", 0.6716, 0.9959, 0.9161], ["Al", 0.0373, 0.5094, 0.7158], ["O", 0.1967, 0.6523, 0.6992], ["O", 0.2953, 0.3405, 0.7119], ["O", 0.4694, 0.7097, 0.8122], ["O", 0.3075, 0.807, 0.7778], ["Be", 0.6984, 0.5184, 0.668], ["O", 0.2683, 0.5374, 0.8572], ["O", 0.0148, 0.8721, 0.912], ["O", 0.9315, 0.5805, 0.6998], ["Al", 0.1725, 0.5207, 0.9503], ["Be", 0.0388, 0.0227, 0.8987], ["O", 0.972, 0.0054, 0.8645], ["O", 0.0172, 0.0078, 0.754], ["Al", 0.5793, 0.9142, 0.8801], ["O", 0.3718, 0.1675, 0.964], ["O", 0.2239, 0.7728, 0.8355], ["Al", 0.0775, 0.6842, 0.6747], ["Be", 0.5451, 0.4955, 0.7959], ["Al", 0.0147, 0.8844, 0.8481], ["O", 0.4402, 0.7657, 0.9047], ["O", 0.4107, 0.4467, 0.8198], ["O", 0.972, 0.6231, 0.793], ["O", 0.5444, 0.3423, 0.8006], ["Al", 0.8746, 0.5371, 0.8743], ["Be", 0.1537, 0.4611, 0.7697], ["O", 0.7538, 0.4273, 0.7574], ["O", 0.1886, 0.8645, 0.9632], ["O", 0.7114, 0.3767, 0.6568], ["O", 0.4933, 0.9863, 0.8599], ["Be", 0.9907, 0.2634, 0.6761], ["Al", 0.7002, 0.0604, 0.7832], ["Al", 0.6405, 0.2772, 0.7821], ["Al", 0.1237, 0.2792, 0.9231], ["Al", 0.4188, 0.73, 0.7749], ["Al", 0.1615, 0.6903, 0.8014], ["O", 0.1482, 0.3109, 0.6567], ["O", 0.8221, 0.1672, 0.9656], ["Al", 0.8354, 0.9944, 0.6768], ["O", 0.4634, 0.6499, 0.704], ["O", 0.6859, 0.8297, 0.6553], ["O", 0.1587, 0.3497, 0.9621], ["O", 0.0939, 0.292, 0.7687], ["O", 0.6796, 0.8544, 0.8595], ["Al", 0.194, 0.2024, 0.686], ["O", 0.5537, 0.0914, 0.7723], ["O", 0.9474, 0.6989, 0.8546], ["O", 0.8559, 0.669, 0.9617], ["O", 0.0061, 0.5302, 0.6504], ["O", 0.7969, 0.8735, 0.712], ["Al", 0.2685, 0.6326, 0.89], ["Al", 0.7816, 0.2884, 0.8453], ["Al", 0.3169, 0.0207, 0.6722], ["O", 0.1568, 0.7106, 0.8937], ["O", 0.1776, 0.9282, 0.8664], ["O", 0.6648, 0.0006, 0.6954], ["Al", 0.7071, 0.5519, 0.7388], ["O", 0.9584, 0.4467, 0.8547], ["Be", 0.1248, 0.7532, 0.8619], ["O", 0.703, 0.378, 0.8649], ["Be", 0.3766, 0.9879, 0.7781], ["O", 0.474, 0.977, 0.9625], ["O", 0.3247, 0.1731, 0.6533], ["Al", 0.608, 0.6715, 0.6809], ["O", 0.2721, 0.0133, 0.7563], ["O", 0.8142, 0.1025, 0.7506], ["O", 0.3165, 0.0067, 0.9147], ["O", 0.0039, 0.154, 0.7009], ["O", 0.1908, 0.1789, 0.9055], ["O", 0.034, 0.4883, 0.7535], ["Be", 0.3284, 0.0037, 0.9496], ["Be", 0.7993, 0.1688, 0.9034], ["Be", 0.5382, 0.018, 0.6868], ["O", 0.4132, 0.0138, 0.7049], ["Al", 0.998, 0.1574, 0.742], ["O", 0.8547, 0.1545, 0.654], ["Al", 0.8764, 0.7199, 0.7929], ["O", 0.2027, 0.0454, 0.6992], ["O", 0.5888, 0.8653, 0.7618], ["Al", 0.4016, 0.4974, 0.7317], ["Be", 0.3733, 0.5612, 0.829], ["O", 0.66, 0.8573, 0.9624], ["O", 0.5433, 0.5161, 0.7571], ["Be", 0.9206, 0.7282, 0.9297], ["O", 0.162, 0.5218, 0.8039], ["Al", 0.513, 0.8583, 0.9404], ["Al", 0.6537, 0.7951, 0.8222], ["Be", 0.6473, 0.3128, 0.8972], ["Be", 0.2987, 0.032, 0.7237], ["O", 0.8484, 0.7218, 0.7531], ["Al", 0.3442, 0.9853, 0.845], ["O", 0.9629, 0.0046, 0.9624], ["O", 0.8662, 0.574, 0.9128], ["Be", 0.8725, 0.4347, 0.6746], ["O", 0.5429, 0.523, 0.6537], ["O", 0.1782, 0.4693, 0.9134], ["O", 0.4868, 0.4579, 0.9621], ["O", 0.3841, 0.1833, 0.8575], ["Al", 0.8288, 0.4391, 0.9407], ["Be", 0.9154, 0.5026, 0.7688], ["Be", 0.3368, 0.6584, 0.687], ["Be", 0.9019, 0.8688, 0.7373], ["O", 0.3154, 0.5621, 0.7562]]}, "structure_after_r2scan": {"lattice_angstrom": [[9.228, 5.328, 0.0], [-9.228, 5.328, 0.0], [0.0, 0.0, 44.399]], "sites_fractional": [["Si", 0.0016, 0.5024, 0.6144], ["Si", 0.1688, 0.8349, 0.6152], ["Si", 0.9976, 0.9974, 0.6183], ["Si", 0.1649, 0.329, 0.6195], ["Si", 0.3376, 0.6676, 0.6181], ["Si", 0.3322, 0.1695, 0.6167], ["Si", 0.5072, 0.5025, 0.6168], ["Si", 0.6693, 0.8307, 0.6175], ["Si", 0.4993, 0.002, 0.6174], ["Si", 0.6754, 0.3392, 0.619], ["Si", 0.8389, 0.6681, 0.6162], ["Si", 0.8368, 0.1624, 0.6176], ["C", 0.1714, 0.6687, 0.6026], ["C", 0.3344, 0.0025, 0.6026], ["C", 0.1649, 0.1657, 0.6034], ["C", 0.3346, 0.4974, 0.6049], ["C", 0.5035, 0.8357, 0.604], ["C", 0.5043, 0.3336, 0.6043], ["C", 0.6709, 0.6681, 0.6023], ["C", 0.8327, 0.9969, 0.6027], ["C", 0.6703, 0.1685, 0.6052], ["C", 0.8344, 0.5006, 0.6014], ["C", 0.0027, 0.8348, 0.6027], ["C", 0.0015, 0.333, 0.6038], ["Si", 0.1678, 0.6672, 0.5603], ["Si", 0.3332, 0.0003, 0.5603], ["Si", 0.1659, 0.1665, 0.5609], ["Si", 0.333, 0.4988, 0.5614], ["Si", 0.501, 0.834, 0.561], ["Si", 0.5012, 0.3334, 0.561], ["Si", 0.6676, 0.6673, 0.5603], ["Si", 0.8329, 0.999, 0.5605], ["Si", 0.6675, 0.1673, 0.5613], ["Si", 0.8326, 0.4996, 0.5599], ["Si", 0.0002, 0.8338, 0.5603], ["Si", 0.0004, 0.3327, 0.5608], ["C", 0.1667, 0.5, 0.5465], ["C", 0.3333, 0.8333, 0.5465], ["C", 0.1667, 1.0, 0.5465], ["C", 0.3333, 0.3333, 0.5465], ["C", 0.5, 0.6667, 0.5465], ["C", 0.5, 0.1667, 0.5465], ["C", 0.6667, 0.5, 0.5465], ["C", 0.8333, 0.8333, 0.5465], ["C", 0.6667, 1.0, 0.5465], ["C", 0.8333, 0.3333, 0.5465], ["C", 0.0, 0.6667, 0.5465], ["C", 0.0, 0.1667, 0.5465], ["Si", 0.1667, 0.5, 0.5038], ["Si", 0.3333, 0.8333, 0.5038], ["Si", 0.1667, 1.0, 0.5038], ["Si", 0.3333, 0.3333, 0.5038], ["Si", 0.5, 0.6667, 0.5038], ["Si", 0.5, 0.1667, 0.5038], ["Si", 0.6667, 0.5, 0.5038], ["Si", 0.8333, 0.8333, 0.5038], ["Si", 0.6667, 1.0, 0.5038], ["Si", 0.8333, 0.3333, 0.5038], ["Si", 0.0, 0.6667, 0.5038], ["Si", 0.0, 0.1667, 0.5038], ["C", 0.1667, 0.6667, 0.4896], ["C", 0.3333, 0.0, 0.4896], ["C", 0.1667, 0.1667, 0.4896], ["C", 0.3333, 0.5, 0.4896], ["C", 0.5, 0.8333, 0.4896], ["C", 0.5, 0.3333, 0.4896], ["C", 0.6667, 0.6667, 0.4896], ["C", 0.8333, 0.0, 0.4896], ["C", 0.6667, 0.1667, 0.4896], ["C", 0.8333, 0.5, 0.4896], ["C", 0.0, 0.8333, 0.4896], ["C", 0.0, 0.3333, 0.4896], ["Si", 0.1667, 0.6667, 0.4471], ["Si", 0.3333, 0.0, 0.4471], ["Si", 0.1667, 0.1667, 0.4471], ["Si", 0.3333, 0.5, 0.4471], ["Si", 0.5, 0.8333, 0.4471], ["Si", 0.5, 0.3333, 0.4471], ["Si", 0.6667, 0.6667, 0.4471], ["Si", 0.8333, 0.0, 0.4471], ["Si", 0.6667, 0.1667, 0.4471], ["Si", 0.8333, 0.5, 0.4471], ["Si", 0.0, 0.8333, 0.4471], ["Si", 0.0, 0.3333, 0.4471], ["C", 1.0, 0.5, 0.433], ["C", 0.1667, 0.8333, 0.433], ["C", 0.0, 0.0, 0.433], ["C", 0.1667, 0.3333, 0.433], ["C", 0.3333, 0.6667, 0.433], ["C", 0.3333, 0.1667, 0.433], ["C", 0.5, 0.5, 0.433], ["C", 0.6667, 0.8333, 0.433], ["C", 0.5, 1.0, 0.433], ["C", 0.6667, 0.3333, 0.433], ["C", 0.8333, 0.6667, 0.433], ["C", 0.8333, 0.1667, 0.433], ["Si", 1.0, 0.5, 0.3904], ["Si", 0.1667, 0.8333, 0.3904], ["Si", 0.0, 0.0, 0.3904], ["Si", 0.1667, 0.3333, 0.3904], ["Si", 0.3333, 0.6667, 0.3904], ["Si", 0.3333, 0.1667, 0.3904], ["Si", 0.5, 0.5, 0.3904], ["Si", 0.6667, 0.8333, 0.3904], ["Si", 0.5, 1.0, 0.3904], ["Si", 0.6667, 0.3333, 0.3904], ["Si", 0.8333, 0.6667, 0.3904], ["Si", 0.8333, 0.1667, 0.3904], ["C", 0.1667, 0.6667, 0.3762], ["C", 0.3333, 0.0, 0.3762], ["C", 0.1667, 0.1667, 0.3762], ["C", 0.3333, 0.5, 0.3762], ["C", 0.5, 0.8333, 0.3762], ["C", 0.5, 0.3333, 0.3762], ["C", 0.6667, 0.6667, 0.3762], ["C", 0.8333, 0.0, 0.3762], ["C", 0.6667, 0.1667, 0.3762], ["C", 0.8333, 0.5, 0.3762], ["C", 0.0, 0.8333, 0.3762], ["C", 0.0, 0.3333, 0.3762], ["H", 0.1667, 0.6667, 0.3521], ["H", 0.3333, 0.0, 0.3521], ["H", 0.1667, 0.1667, 0.3521], ["H", 0.3333, 0.5, 0.3521], ["H", 0.5, 0.8333, 0.3521], ["H", 0.5, 0.3333, 0.3521], ["H", 0.6667, 0.6667, 0.3521], ["H", 0.8333, 0.0, 0.3521], ["H", 0.6667, 0.1667, 0.3521], ["H", 0.8333, 0.5, 0.3521], ["H", 0.0, 0.8333, 0.3521], ["H", 0.0, 0.3333, 0.3521], ["Si", 0.9957, 0.4982, 0.0017], ["Si", 0.1661, 0.8382, 0.9991], ["Si", 0.9913, 0.9987, 0.9983], ["Si", 0.1633, 0.3301, 0.0002], ["Si", 0.3334, 0.668, 0.0013], ["Si", 0.3376, 0.1655, 0.0003], ["Si", 0.4965, 0.4917, 0.9977], ["Si", 0.6636, 0.8334, 0.0003], ["Si", 0.4941, 0.9969, 1.0], ["Si", 0.6644, 0.3348, 0.0013], ["Si", 0.8357, 0.6701, 0.9978], ["Si", 0.8271, 0.1652, 0.0015], ["C", 0.1641, 0.6665, 0.0134], ["C", 0.3321, 0.9989, 0.0153], ["C", 0.1654, 0.1645, 0.0121], ["C", 0.3315, 0.4985, 0.0131], ["C", 0.498, 0.8326, 0.0145], ["C", 0.4989, 0.3325, 0.0154], ["C", 0.6642, 0.6647, 0.0118], ["C", 0.8286, 0.9986, 0.0151], ["C", 0.6609, 0.1656, 0.0142], ["C", 0.8326, 0.5016, 0.0141], ["C", 0.9984, 0.8356, 0.0133], ["C", 0.998, 0.3323, 0.0145], ["Si", 0.166, 0.6668, 0.0565], ["Si", 0.3333, 0.0001, 0.0569], ["Si", 0.1664, 0.1658, 0.0559], ["Si", 0.3334, 0.4995, 0.0563], ["Si", 0.4997, 0.8333, 0.0569], ["Si", 0.4998, 0.3331, 0.057], ["Si", 0.6664, 0.6661, 0.0556], ["Si", 0.8324, 0.9991, 0.0569], ["Si", 0.6646, 0.166, 0.0567], ["Si", 0.8333, 0.5007, 0.0567], ["Si", 0.9996, 0.8341, 0.0559], ["Si", 0.9998, 0.3331, 0.057], ["C", 0.1667, 0.5, 0.0708], ["C", 0.3333, 0.8333, 0.0708], ["C", 0.1667, 1.0, 0.0708], ["C", 0.3333, 0.3333, 0.0708], ["C", 0.5, 0.6667, 0.0708], ["C", 0.5, 0.1667, 0.0708], ["C", 0.6667, 0.5, 0.0708], ["C", 0.8333, 0.8333, 0.0708], ["C", 0.6667, 1.0, 0.0708], ["C", 0.8333, 0.3333, 0.0708], ["C", 0.0, 0.6667, 0.0708], ["C", 0.0, 0.1667, 0.0708], ["Si", 0.1667, 0.5, 0.1134], ["Si", 0.3333, 0.8333, 0.1134], ["Si", 0.1667, 1.0, 0.1134], ["Si", 0.3333, 0.3333, 0.1134], ["Si", 0.5, 0.6667, 0.1134], ["Si", 0.5, 0.1667, 0.1134], ["Si", 0.6667, 0.5, 0.1134], ["Si", 0.8333, 0.8333, 0.1134], ["Si", 0.6667, 1.0, 0.1134], ["Si", 0.8333, 0.3333, 0.1134], ["Si", 0.0, 0.6667, 0.1134], ["Si", 0.0, 0.1667, 0.1134], ["C", 0.1667, 0.6667, 0.1276], ["C", 0.3333, 0.0, 0.1276], ["C", 0.1667, 0.1667, 0.1276], ["C", 0.3333, 0.5, 0.1276], ["C", 0.5, 0.8333, 0.1276], ["C", 0.5, 0.3333, 0.1276], ["C", 0.6667, 0.6667, 0.1276], ["C", 0.8333, 0.0, 0.1276], ["C", 0.6667, 0.1667, 0.1276], ["C", 0.8333, 0.5, 0.1276], ["C", 0.0, 0.8333, 0.1276], ["C", 0.0, 0.3333, 0.1276], ["Si", 0.1667, 0.6667, 0.1701], ["Si", 0.3333, 0.0, 0.1701], ["Si", 0.1667, 0.1667, 0.1701], ["Si", 0.3333, 0.5, 0.1701], ["Si", 0.5, 0.8333, 0.1701], ["Si", 0.5, 0.3333, 0.1701], ["Si", 0.6667, 0.6667, 0.1701], ["Si", 0.8333, 0.0, 0.1701], ["Si", 0.6667, 0.1667, 0.1701], ["Si", 0.8333, 0.5, 0.1701], ["Si", 0.0, 0.8333, 0.1701], ["Si", 0.0, 0.3333, 0.1701], ["C", 1.0, 0.5, 0.1842], ["C", 0.1667, 0.8333, 0.1842], ["C", 0.0, 0.0, 0.1842], ["C", 0.1667, 0.3333, 0.1842], ["C", 0.3333, 0.6667, 0.1842], ["C", 0.3333, 0.1667, 0.1842], ["C", 0.5, 0.5, 0.1842], ["C", 0.6667, 0.8333, 0.1842], ["C", 0.5, 1.0, 0.1842], ["C", 0.6667, 0.3333, 0.1842], ["C", 0.8333, 0.6667, 0.1842], ["C", 0.8333, 0.1667, 0.1842], ["Si", 1.0, 0.5, 0.2268], ["Si", 0.1667, 0.8333, 0.2268], ["Si", 0.0, 0.0, 0.2268], ["Si", 0.1667, 0.3333, 0.2268], ["Si", 0.3333, 0.6667, 0.2268], ["Si", 0.3333, 0.1667, 0.2268], ["Si", 0.5, 0.5, 0.2268], ["Si", 0.6667, 0.8333, 0.2268], ["Si", 0.5, 1.0, 0.2268], ["Si", 0.6667, 0.3333, 0.2268], ["Si", 0.8333, 0.6667, 0.2268], ["Si", 0.8333, 0.1667, 0.2268], ["C", 0.1667, 0.6667, 0.241], ["C", 0.3333, 0.0, 0.241], ["C", 0.1667, 0.1667, 0.241], ["C", 0.3333, 0.5, 0.241], ["C", 0.5, 0.8333, 0.241], ["C", 0.5, 0.3333, 0.241], ["C", 0.6667, 0.6667, 0.241], ["C", 0.8333, 0.0, 0.241], ["C", 0.6667, 0.1667, 0.241], ["C", 0.8333, 0.5, 0.241], ["C", 0.0, 0.8333, 0.241], ["C", 0.0, 0.3333, 0.241], ["H", 0.1667, 0.6667, 0.2651], ["H", 0.3333, 0.0, 0.2651], ["H", 0.1667, 0.1667, 0.2651], ["H", 0.3333, 0.5, 0.2651], ["H", 0.5, 0.8333, 0.2651], ["H", 0.5, 0.3333, 0.2651], ["H", 0.6667, 0.6667, 0.2651], ["H", 0.8333, 0.0, 0.2651], ["H", 0.6667, 0.1667, 0.2651], ["H", 0.8333, 0.5, 0.2651], ["H", 0.0, 0.8333, 0.2651], ["H", 0.0, 0.3333, 0.2651], ["O", 0.0065, 0.8794, 0.808], ["O", 0.7615, 0.975, 0.8121], ["O", 0.0229, 0.2414, 0.8292], ["O", 0.6982, 0.6579, 0.808], ["O", 0.7848, 0.1414, 0.8658], ["O", 0.6617, 0.5654, 0.7005], ["Be", 0.1629, 0.8683, 0.9035], ["O", 0.9969, 0.4904, 0.9624], ["O", 0.5093, 0.2967, 0.9136], ["O", 0.8499, 0.6609, 0.6533], ["Al", 0.8754, 0.0716, 0.8444], ["O", 0.9378, 0.3475, 0.6935], ["O", 0.3268, 0.0335, 0.8089], ["O", 0.4736, 0.0091, 0.6538], ["Al", 0.3742, 0.2459, 0.8219], ["Be", 0.1074, 0.2404, 0.8], ["Al", 0.6873, 0.9396, 0.7302], ["O", 0.762, 0.2823, 0.913], ["Al", 0.3451, 0.1633, 0.897], ["O", 0.3534, 0.6741, 0.6538], ["O", 0.9798, 0.9905, 0.6546], ["O", 0.6688, 0.3514, 0.9641], ["Al", 0.0949, 0.4268, 0.8383], ["O", 0.1677, 0.8382, 0.6535], ["O", 0.7548, 0.2387, 0.8064], ["Al", 0.1504, 0.0152, 0.7831], ["O", 0.2012, 0.1738, 0.8035], ["Al", 0.8184, 0.0229, 0.9451], ["O", 0.9339, 0.1472, 0.9152], ["O", 0.3319, 0.6686, 0.9629], ["Be", 0.5019, 0.3241, 0.9491], ["O", 0.6663, 0.985, 0.9157], ["Al", 0.0285, 0.5063, 0.7146], ["O", 0.1766, 0.6527, 0.6969], ["O", 0.2905, 0.3271, 0.7123], ["O", 0.4633, 0.6988, 0.8118], ["O", 0.3035, 0.7994, 0.7781], ["Be", 0.7003, 0.5189, 0.6689], ["O", 0.2641, 0.531, 0.857], ["O", 0.0082, 0.8614, 0.9121], ["O", 0.9046, 0.5579, 0.6999], ["Al", 0.1704, 0.5155, 0.9502], ["Be", 0.0326, 0.0107, 0.8988], ["O", 0.9613, 0.9939, 0.8648], ["O", 0.0124, 0.0021, 0.7546], ["Al", 0.5691, 0.8973, 0.8803], ["O", 0.3693, 0.1634, 0.964], ["O", 0.2172, 0.7643, 0.8357], ["Al", 0.0323, 0.6752, 0.6724], ["Be", 0.5379, 0.4844, 0.7957], ["Al", 0.0049, 0.8732, 0.8482], ["O", 0.4305, 0.7563, 0.9058], ["O", 0.4045, 0.436, 0.8199], ["O", 0.9672, 0.6172, 0.7926], ["O", 0.5391, 0.3328, 0.8004], ["Al", 0.8684, 0.5274, 0.8746], ["Be", 0.1453, 0.455, 0.7693], ["O", 0.7476, 0.4217, 0.7574], ["O", 0.1862, 0.8605, 0.9634], ["O", 0.7046, 0.3715, 0.6567], ["O", 0.4864, 0.9751, 0.8606], ["Be", 0.988, 0.2562, 0.6762], ["Al", 0.6954, 0.0517, 0.784], ["Al", 0.6363, 0.2693, 0.7819], ["Al", 0.1168, 0.2709, 0.9233], ["Al", 0.414, 0.7217, 0.7747], ["Al", 0.1561, 0.6837, 0.8013], ["O", 0.1447, 0.3039, 0.6567], ["O", 0.8181, 0.1635, 0.9655], ["Al", 0.8309, 0.9866, 0.6773], ["O", 0.4422, 0.6362, 0.704], ["O", 0.6807, 0.8211, 0.6555], ["O", 0.156, 0.345, 0.9622], ["O", 0.0906, 0.287, 0.7683], ["O", 0.6556, 0.8218, 0.8608], ["Al", 0.1881, 0.1909, 0.686], ["O", 0.5488, 0.0826, 0.7727], ["O", 0.9408, 0.6886, 0.8549], ["O", 0.851, 0.6709, 0.9619], ["O", 0.9957, 0.518, 0.6506], ["O", 0.7963, 0.8738, 0.7129], ["Al", 0.2621, 0.6241, 0.89], ["Al", 0.7757, 0.2796, 0.8453], ["Al", 0.3072, 0.0071, 0.6724], ["O", 0.1507, 0.7027, 0.8937], ["O", 0.1694, 0.9191, 0.8664], ["O", 0.6578, 0.9928, 0.6956], ["Al", 0.7015, 0.5468, 0.7383], ["O", 0.9526, 0.4369, 0.8551], ["Be", 0.1179, 0.7444, 0.8619], ["O", 0.6971, 0.3691, 0.8649], ["Be", 0.3716, 0.9793, 0.7784], ["O", 0.4714, 0.9726, 0.9626], ["O", 0.3178, 0.1625, 0.6537], ["Al", 0.584, 0.6591, 0.6803], ["O", 0.2656, 0.0036, 0.7566], ["O", 0.81, 0.0968, 0.7513], ["O", 0.3102, 0.9995, 0.9148], ["O", 0.9999, 0.1468, 0.701], ["O", 0.1825, 0.1689, 0.9056], ["O", 0.0281, 0.4837, 0.7524], ["Be", 0.3246, 0.9987, 0.9497], ["Be", 0.7912, 0.1561, 0.9025], ["Be", 0.5306, 0.0088, 0.6869], ["O", 0.4061, 0.005, 0.7051], ["Al", 0.9934, 0.151, 0.7421], ["O", 0.8504, 0.1475, 0.6541], ["Al", 0.87, 0.7118, 0.7926], ["O", 0.1919, 0.0308, 0.6993], ["O", 0.5849, 0.8573, 0.762], ["Al", 0.3911, 0.486, 0.7319], ["Be", 0.3727, 0.5531, 0.8297], ["O", 0.6564, 0.8536, 0.9627], ["O", 0.5362, 0.5071, 0.7566], ["Be", 0.9133, 0.7177, 0.93], ["O", 0.1511, 0.5135, 0.8034], ["Al", 0.5075, 0.8507, 0.9408], ["Al", 0.6462, 0.7827, 0.823], ["Be", 0.6385, 0.3031, 0.8969], ["Be", 0.289, 0.0187, 0.7238], ["O", 0.8436, 0.7153, 0.7529], ["Al", 0.3379, 0.9753, 0.8453], ["O", 0.9612, 0.0046, 0.9625], ["O", 0.861, 0.5613, 0.9134], ["Be", 0.8608, 0.416, 0.6745], ["O", 0.5449, 0.5191, 0.653], ["O", 0.1713, 0.4608, 0.9133], ["O", 0.4834, 0.4541, 0.9623], ["O", 0.3785, 0.1741, 0.8579], ["Al", 0.8238, 0.4219, 0.9403], ["Be", 0.91, 0.497, 0.7683], ["Be", 0.3175, 0.6545, 0.6868], ["Be", 0.8976, 0.8641, 0.7377], ["O", 0.3079, 0.5536, 0.7564]]}, "definitions": "The barrier for holes is the channel's valence edge less the insulator's, and that for electrons is the insulator's conduction edge less the channel's. By our own rule, the glass's valence edge passes over one filled level for every 20 anions, which in oxides usually puts it 0.2 to 0.7 eV under the highest, and with nitrogen can put it further. Its conduction edge passes over up to as many empty levels that are spread over fewer than ten atoms.", "run_times": ["r²SCAN and HSE06 on the channel's crystal (8 atoms): 8 s on 16 vCPUs (Intel Xeon).", "melt, quench and vibrations of the glass with PET-MAD, 6 runs (131 atoms): 3,506 to 3,653 s each on 4 vCPUs (AMD EPYC).", "r²SCAN relaxation of the glass in the DFT code, 6 runs (131 atoms): 141 to 347 s each on 16 vCPUs (AMD EPYC, Intel Xeon).", "levels of the glass in the DFT code, once with HSE06 and twice with dielectric-dependent PBE0, 6 runs (131 atoms): 194 to 247 s each on 16 vCPUs (AMD EPYC, Intel Xeon).", "melt and quench of the insulator on the channel with PET-MAD, 10 runs (302 atoms): 880 to 2,530 s each on 16 vCPUs (AMD EPYC, Intel Xeon).", "r²SCAN relaxation of the stack in the DFT code, 10 runs (398 atoms): 113 to 286 s each on 16 vCPUs (AMD EPYC, Intel Xeon)."]}